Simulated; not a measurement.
{"formula": "P4ON6", "space_group": "Pnnm", "property": "elastic stiffness", "method": {"name": "r²SCAN, from the stresses under strains of about 1% with the atoms relaxed, at 0 K", "program": "dft", "known_error": "In our tests of r²SCAN on semiconductors and insulators without moments, the bulk modulus was typically 6% from the measured one (167 crystals), and the shear modulus 4%, mostly too high (57)."}, "notes": ["The constants are the independent ones, in Voigt's notation, with x along a and y in the plane of a and b.", "The first three moduli are a polycrystal's, as Hill's means of Reuss's and Voigt's bounds, and they give the sound speeds and the Debye temperature. The hydrostatic bulk modulus is a single crystal's, in the limit of zero pressure. The minimum conductivity is Cahill's estimate of what vibrations alone would carry in the same solid fully disordered, at high temperature, and isn't the crystal's.", "An elastically stable crystal can still have unstable vibrations.", "The remaining notes are on the crystal's structure and ground state.", "The gap in r²SCAN is typically 20 to 30% too narrow, by our tests."], "structure": {"cell": {"a": 6.115, "b": 6.859, "c": 6.839}, "sites": [["P", "4e", 0, 0, 0.1859], ["P", "4g", 0.2057, 0.36, 0], ["O", "2c", 0, 0.5, 0], ["N", "4g", 0.1021, 0.137, 0], ["N", "8h", 0.1754, 0.8795, 0.2986]], "relaxed_in": "r²SCAN", "starting_structure": "a calculated one from the Materials Project"}, "values": {"bulk_modulus_GPa": 165, "shear_modulus_GPa": 75.9, "young_modulus_GPa": 198, "poisson_ratio": 0.3, "elastically_stable": true, "elastic_constants_GPa": {"C11": 181, "C12": 118, "C13": 131, "C22": 281, "C23": 103, "C33": 386, "C44": 68.2, "C55": 68.8, "C66": 100}, "density_g_per_cm3": 2.59, "hydrostatic_bulk_modulus_GPa": 158, "bulk_modulus_bounds_GPa": [158, 172], "shear_modulus_bounds_GPa": [71.4, 80.5], "universal_anisotropy_index": 0.73, "bulk_over_shear_modulus": 2.17, "young_moduli_along_x_y_z_GPa": [109, 203, 289], "linear_compressibilities_along_x_y_z_per_TPa": [3.86, 1.63, 0.84], "longitudinal_sound_speed_km_per_s": 10.1, "transverse_sound_speed_km_per_s": 5.41, "mean_sound_speed_km_per_s": 6.05, "debye_temperature_K": 765, "minimum_lattice_thermal_conductivity_W_per_m_K": 2.1}, "ground_state": {"method": "r²SCAN", "program": "dft", "energy_above_hull_meV_per_atom": 0, "magnetic_order": "none"}, "run_times": {"this_property": ["r²SCAN relaxation in a fixed cell for the elastic constants, 7 runs (22 atoms, 72 k-points): from 8 s (2 steps) to 16 s (6 steps) on 16 vCPUs (AMD EPYC), summing to 92 s."]}}